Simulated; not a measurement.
{"formula": "Ca3AsN", "space_group": "Pnma", "property": "effective masses", "method": {"name": "r²SCAN without spin–orbit coupling or phonons, as the bare bands' conductivity masses, averaged over each edge's carriers at 300 K", "program": "The DFT code and BoltzTraP2 26.3.1", "known_error": "In our tests against HSE06 with spin–orbit coupling, r²SCAN's mean masses were 8% off for the electrons of 12 semiconductors and 13% off for the holes of nine, which were mostly too light."}, "notes": ["A carrier's mass is the harmonic mean over directions.", "The distance to the next band is the least at one k-point, among the states within 0.1 eV of the edge.", "The remaining notes are on the crystal's structure and ground state.", "The gap in r²SCAN is typically 20 to 30% too narrow, by our tests."], "structure": {"cell": {"a": 6.699, "b": 9.502, "c": 6.701}, "sites": [["Ca", "4c", 0.0062, 0.25, 0.0396], ["Ca", "8d", 0.2186, 0.0204, 0.7186], ["As", "4c", 0.4835, 0.25, -0.0018], ["N", "4a", 0, 0, 0]], "relaxed_in": "r²SCAN", "starting_structure": "a measured one from the Crystallography Open Database"}, "values": {"electron_mass_mₑ": 0.45, "electron_masses_by_direction_mₑ": {"along b": 0.31, "along a": 0.56, "along c": 0.59}, "electron_density_of_states_mass_mₑ": 0.57, "effective_density_of_conduction_states_at_300_K_per_cm3": 1.1e+19, "conduction_bottom_at": "Γ", "distance_to_the_next_conduction_band_eV": 0.0, "hole_mass_mₑ": 0.53, "hole_masses_by_direction_mₑ": {"along a": 0.44, "along c": 0.58, "along b": 0.61}, "hole_density_of_states_mass_mₑ": 0.62, "effective_density_of_valence_states_at_300_K_per_cm3": 1.2e+19, "valence_top_at": "Γ", "distance_to_the_next_valence_band_eV": 0.0}, "ground_state": {"method": "r²SCAN", "program": "dft", "energy_above_hull_meV_per_atom": 0, "magnetic_order": "none"}, "run_times": {"this_property": ["r²SCAN single point with band energies, 6 runs (20 atoms, 24 k-points): from 11 s (bands at 32 k-points) to 50 s (bands at 320 k-points) on 16 vCPUs, summing to 3.5 min.", "BoltzTraP2, band interpolation and Boltzmann transport (20 atoms, 6 bands, 450 irreducible k-points): 8 s on 4 vCPUs (Intel Xeon).", "Together these used 57 vCPU-minutes."]}}